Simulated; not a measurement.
{"formula": "Sc5CSe5", "space_group": "C2/m", "property": "relaxed structure and formation energy", "method": {"name": "r²SCAN", "program": "dft", "known_error": "On compounds other than oxides and halides in our tests, it missed measured formation enthalpies by 0.06 eV per atom and volumes by 1.6% on average. Its competing phases and elements may have used any of our builds. Put on one zero, their energies agreed within 0.13 meV per atom in nine of ten, but about one magnetic run in fifty ended in another state."}, "notes": ["A learned potential took the relaxation's first steps, and DFT finished it. No distortion of lower symmetry was looked for, except any that an order of spins or orbitals brings, so the crystal may be unstable against one.", "The hull is built from a list of measured and predicted phases of these elements, in the same method. Most of those were relaxed by a learned potential and then loosely by DFT, which in a few left the potential's cell as it was.", "In our tests the cohesive energies of 22 transition metals missed by 0.4 eV per atom on average, and a compound carries its elements' errors in proportion.", "The states at the Fermi level are averaged over about 0.1 eV.", "A label such as Sc1 counts that element's sites, in the structure's order.", "The formation energy is relative to hcp Sc (ferromagnetic in r²SCAN, unlike the real metal; the moments lower that metal by about 40 meV per Sc atom), graphite and trigonal Se.", "Our list of phases has no other structure of this formula, so none was compared."], "structure": {"cell": {"a": 11.896, "b": 5.328, "c": 7.455, "beta": 108.79}, "sites": [["Sc", "2a", 0, 0, 0], ["Sc", "4i", 0.354, 0, 0.1507], ["Sc", "4i", 0.3544, 0, 0.7036], ["C", "2b", 0, 0.5, 0], ["Se", "2d", 0, 0.5, 0.5], ["Se", "4i", 0.1655, 0, 0.8276], ["Se", "4i", 0.1758, 0, 0.3316]], "relaxed_in": "r²SCAN", "before_relaxation": {"source": "a calculated one from the Alexandria database", "space_group": "C2/m", "cell": {"a": 11.928, "b": 5.348, "c": 7.481, "beta": 108.82}, "sites": [["Sc", "2a", 0, 0, 0], ["Sc", "4i", 0.3537, 0, 0.1493], ["Sc", "4i", 0.355, 0, 0.7045], ["C", "2b", 0, 0.5, 0], ["Se", "2d", 0, 0.5, 0.5], ["Se", "4i", 0.1645, 0, 0.8251], ["Se", "4i", 0.176, 0, 0.3321]]}}, "values": {"formation_energy_eV_per_atom": -1.712, "energy_above_hull_meV_per_atom": 43, "cohesive_energy_eV_per_atom": 5.38, "band_gap_eV": 0.0, "states_at_fermi_level_per_eV_per_atom": 0.26, "unenhanced_sommerfeld_coefficient_mJ_per_K2_per_mol_of_atoms": 0.6, "density_g_per_cm3": 4.69, "volume_Å3_per_atom": 20.33, "magnetic_order": "none", "dimensions_of_bonding": 3, "is_polar": false, "nearest_neighbours_Å": {"Sc–C": 2.33, "Sc–Se": 2.62}, "neighbours": {"Sc1": "2 C at 2.66 Å and 4 Se (2 at 2.67 and 2 at 2.68 Å) [ScC₂Se₄ octahedron]", "Sc2 and Sc3": "1 C at 2.33 to 2.35 Å, 5 Se at 2.62 to 2.90 Å and 2 Sc at 3.28 to 3.33 Å [ScCSe₅ octahedron, angles 82 to 97°]", "C": "6 Sc (2 at 2.33, 2 at 2.35 and 2 at 2.66 Å)", "Se1": "4 Sc (2 at 2.62 and 2 at 2.65 Å)", "Se2": "5 Sc (3 at 2.68, 1 at 2.69 and 1 at 2.71 Å)", "Se3": "5 Sc at 2.67 to 2.90 Å"}, "lowest_mixture_of_other_formulas": [{"formula": "Sc3Se4", "space_group": "C2/m", "share_of_atoms": 0.636, "formation_energy_eV_per_atom": -1.966, "structure_is_by_analogy": true}, {"formula": "Sc2CSe", "space_group": "P6_3/mmc", "share_of_atoms": 0.364, "formation_energy_eV_per_atom": -1.387, "structure_is_from": "OQMD"}], "energy_above_that_mixture_meV_per_atom": 43}, "notes_on_the_results": {"notes": ["Through its 2 C and 4 Se, Sc1 shares edges with 10 Sc, and corners with 6 Sc (Sc–C/Se–Sc 172 to 180°). Through its 1 C and 5 Se, Sc2 shares edges with 10 Sc, and corners with 4 Sc (Sc–C/Se–Sc 166 to 180°). Through its 1 C and 5 Se, Sc3 shares edges with 9 Sc, and corners with 6 Sc (Sc–C/Se–Sc 164 to 180°).", "No lower state came from starting with parallel spins.", "Its Fermi level lies about 0.7 eV above a gap of about 0.5 eV, with 1 electron between them for every 11 atoms."]}, "run_times": {"relaxation_and_ground_state": ["The learned potential PET-MAD, first guess at the structure, which DFT may not use (11 atoms): 13 s on 4 vCPUs (AMD EPYC).", "r²SCAN single point, 2 runs (11 atoms): 13 s (180 k-points, light settings) and 15 s (36 k-points, spin-polarised) on 4 vCPUs (AMD EPYC).", "r²SCAN single point, 3 runs (11 atoms): from 11 s (180 k-points, spin-polarised, light settings) to 12 s (480 k-points) on 16 vCPUs (AMD EPYC), summing to 34 s.", "r²SCAN relaxation (11 atoms, 200 k-points, 5 steps): 13 s on 16 vCPUs (AMD EPYC).", "r²SCAN single point with band energies (11 atoms, 240 k-points, bands at 282 k-points): 16 s on 16 vCPUs (AMD EPYC).", "Together these used 20 vCPU-minutes."]}}